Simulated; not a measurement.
{"formula": "CeRu2CP", "space_group": "Cmcm", "property": "Mössbauer parameters", "of": {"nucleus": "99Ru"}, "method": {"name": "r²SCAN", "program": "dft", "known_error": "In our tests its isomer shifts missed 11 measured ones by 0.06 mm/s on average, of a range of 1.9."}, "notes": ["The parameters are for atoms at rest. Velocities are for the γ ray of 89.4 keV. The coupling is eQVzz, for the excited level's tabulated quadrupole moment Q of +231 mb (Stone, IAEA, INDC(NDS)-0833, 2021).", "The hyperfine field rests on the calculated magnetic order, leaves out its orbital and dipolar parts, which can be as large, and isn't given as a value. In our tests on two oxides, with parallel spins, it was 0.9 and 2.9 times the measured one.", "The isomer shift is against Ru metal, from the density at the nucleus by a straight line that is fitted to the measured shifts of 11 sites. Four of those are complex ions, which we calculated in salts of our own choice. We haven't compared this nucleus's calculated couplings with measured ones.", "Spin–orbit coupling is left out, which can move the gradients at and beside Ce. In our tests it moved some heavy elements' by next to nothing, and Bi's in Bi₂Se₃ by over half.", "The gradients are those of the magnetic state, whose order, uneven filling of the orbitals or slight distortion can give a site a gradient or an asymmetry that the structure's symmetry forbids.", "Where the asymmetry is near 1, the signs and Vzz's axis say little.", "The remaining notes are on the crystal's structure and ground state.", "r²SCAN leaves the 4f electron of trivalent Ce at the Fermi level, which can make an insulator a metal. A partly filled 4f shell has several states in r²SCAN, and a calculation can end in one that is up to 0.1 eV per atom above the lowest.", "r²SCAN can give a metal moments that are too large, or that the real one lacks, and can choose the wrong order."], "caution": "The crystal's structure or ground state is in some doubt; see the notes after the results.", "structure": {"cell": {"a": 3.876, "b": 11.026, "c": 7.073}, "sites": [["Ce", "4c", 0, 0.4509, 0.25], ["Ru", "8f", 0, 0.1662, 0.0534], ["C", "4a", 0, 0, 0], ["P", "4c", 0, 0.7281, 0.25]], "relaxed_in": "r²SCAN", "starting_structure": "a calculated one from the Materials Project"}, "values": {"sites": {"Ru": {"isomer_shift_mm_per_s": -0.27, "quadrupole_coupling_mm_per_s": 0.23, "Vzz_1e21_V_per_m2": 3.02, "asymmetry": 0.91, "Vzz_axis": "towards a neighbouring C", "contact_hyperfine_field_T": null}}}, "ground_state": {"method": "r²SCAN", "program": "dft", "energy_above_hull_meV_per_atom": 0, "magnetic_order": "antiferromagnetic", "kind_of_order_is_decided_in_this_method": false}, "notes_on_the_results": {"notes": ["At Ru the calculation gives a contact hyperfine field of size 0.1 T.", "By Löwdin's projections, Ru's d orbitals hold 7.26 electrons, and dxy + dx²−y² − (dxz + dyz)/2 − dz² is +0.35, with z along the axis of Vzz. These counts move charge from anions to cations, so they compare only between sites with like neighbours, and to about 0.03 electron. A positive imbalance makes Vzz more positive, but uneven p orbitals, which aren't counted, often outweigh it.", "The remaining notes are on the crystal's structure and ground state.", "The magnetic order is undecided, since the lowest states are too close to rank with confidence."]}, "run_times": {"this_property": ["r²SCAN single point with electric field gradients, 2 runs (20 atoms, spin-polarised): 2.5 min (300 k-points) and 3.0 min (630 k-points) on 16 vCPUs (AMD EPYC).", "r²SCAN single point (20 atoms, 378 k-points, spin-polarised): 1.8 min on 16 vCPUs (AMD EPYC).", "Together these used 2.0 vCPU-hours."]}}